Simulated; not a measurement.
{"formula": "La5PdZn4", "space_group": "P4/mmm", "property": "plasma frequency and Fermi velocity", "method": {"name": "r²SCAN", "program": "The DFT code and BoltzTraP2 26.3.1", "known_error": "In our tests on 28 metals, its plasma frequencies missed the measured ones by 13% in the median and were mostly too high, most of all in the magnets Fe and FeSn, at 1.7 and 2.6 times the measured."}, "notes": ["BoltzTraP2 interpolated the bands from 546 irreducible k-points. The sums over the Fermi surface are at 300 K, without spin–orbit coupling. The plasma frequency is Drude's, unscreened. All electrons are taken to have one mean free path λ, which isn't calculated. Correlations that make electrons heavier are left out."], "values": {"plasma_frequency_eV": 3.66, "rms_fermi_velocity_1e5_m_per_s": 3.98, "resistivity_times_mean_free_path_1e-16_ohm_m2": 16.5, "lowest_plasma_frequency_eV": 3.02, "highest_plasma_frequency_eV": 3.94, "resistivity_times_mean_free_path_along_best_axis_1e-16_ohm_m2": 14.3, "resistivity_times_mean_free_path_along_worst_axis_1e-16_ohm_m2": 23.4}, "structure": {"cell": {"a": 3.754, "c": 18.523}, "sites": [["La", "1a", 0, 0, 0], ["La", "2g", 0, 0, 0.2015], ["La", "2g", 0, 0, 0.4054], ["Pd", "1d", 0.5, 0.5, 0.5], ["Zn", "2h", 0.5, 0.5, 0.1013], ["Zn", "2h", 0.5, 0.5, 0.3011]], "relaxed_in": "r²SCAN", "starting_structure": "a calculated one from the Alexandria database"}, "ground_state": {"method": "r²SCAN", "program": "dft", "energy_above_hull_meV_per_atom": 15, "magnetic_order": "none"}, "notes_on_the_results": {"notes": ["The plasma frequency is 3.94 eV in the ab plane and 3.02 along c, with a root mean square of 3.66. On their own k-mesh, these sums have 0.84 states per eV and atom at the Fermi level.", "The resistivity times λ is 14.3 × 10⁻¹⁶ Ω m² in the ab plane and 23.4 along c, with a harmonic mean of 16.5."]}, "run_times": {"this_property": ["r²SCAN single point with band energies (10 atoms, 256 k-points, bands at 44 k-points): 19 s on 4 vCPUs (AMD EPYC).", "r²SCAN single point with band energies, 6 runs (10 atoms, 256 k-points): from 15 s (bands at 220 k-points) to 26 s (bands at 546 k-points) on 16 vCPUs (AMD EPYC), summing to 2.1 min.", "BoltzTraP2, band interpolation and Boltzmann transport, 4 runs (10 atoms, 10 bands): from 6 s (44 irreducible k-points) to 9 s (546 irreducible k-points) on 4 vCPUs (AMD EPYC), summing to 29 s.", "Together these used 37 vCPU-minutes."]}}